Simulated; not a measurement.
{"formula": "Cu5In", "space_group": "C2/m", "property": "plasma frequency and Fermi velocity", "method": {"name": "r²SCAN", "program": "The DFT code and BoltzTraP2 26.3.1", "known_error": "In our tests on 28 metals, its plasma frequencies missed the measured ones by 13% in the median and were mostly too high, most of all in the magnets Fe and FeSn, at 1.7 and 2.6 times the measured."}, "notes": ["BoltzTraP2 interpolated the bands from 741 irreducible k-points. The sums over the Fermi surface are at 300 K, without spin–orbit coupling. The plasma frequency is Drude's, unscreened. All electrons are taken to have one mean free path λ, which isn't calculated. Correlations that make electrons heavier are left out."], "structure": {"cell": {"a": 8.33, "b": 3.694, "c": 5.354, "beta": 108.04}, "sites": [["Cu", "2a", 0, 0, 0], ["Cu", "4i", 0.3258, 0, 0.1516], ["Cu", "4i", 0.3349, 0, 0.6864], ["In", "2c", 0, 0, 0.5]], "relaxed_in": "r²SCAN", "starting_structure": "a calculated one from the Alexandria database"}, "values": {"plasma_frequency_eV": 8.56, "rms_fermi_velocity_1e5_m_per_s": 11.3, "resistivity_times_mean_free_path_1e-16_ohm_m2": 7.8, "lowest_plasma_frequency_eV": 8.4, "highest_plasma_frequency_eV": 8.83, "resistivity_times_mean_free_path_along_best_axis_1e-16_ohm_m2": 7.29, "resistivity_times_mean_free_path_along_worst_axis_1e-16_ohm_m2": 8.22}, "ground_state": {"method": "r²SCAN", "program": "dft", "energy_above_hull_meV_per_atom": 39, "magnetic_order": "none"}, "notes_on_the_results": {"notes": ["The plasma frequency is 8.83 eV at 5° from the normal to the bc plane, 8.44 along b and 8.40 at 5° from c, with a root mean square of 8.56. On their own k-mesh, these sums have 0.28 states per eV and atom at the Fermi level.", "The resistivity times λ is 7.29 × 10⁻¹⁶ Ω m² at 2° from the normal to the bc plane, 7.96 along b and 8.22 at 2° from c, with a harmonic mean of 7.80."]}, "run_times": {"this_property": ["r²SCAN single point with band energies (6 atoms, 576 k-points, bands at 262 k-points): 27 s on 4 vCPUs (Intel Xeon).", "r²SCAN single point with band energies, 2 runs (6 atoms, 576 k-points): 5 s (bands at 320 k-points) and 8 s (bands at 741 k-points) on 16 vCPUs.", "BoltzTraP2, band interpolation and Boltzmann transport, 2 runs (6 atoms, 4 bands): 6 s (262 irreducible k-points) and 9 s (741 irreducible k-points) on 4 vCPUs (AMD EPYC).", "Together these used 6.3 vCPU-minutes."]}}